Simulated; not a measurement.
{"material": "monolayer GaSe on TaSe₂", "family": "contacts to monolayer semiconductors", "design": {"channel": "GaSe", "contact": "TaSe2", "face": null}, "system": "monolayer GaSe on TaSe₂", "channel": "GaSe", "contact": "TaSe₂", "contact_structure": "2H", "contact_face": "(0001)", "method": "One unstrained sheet on a slab of the contact, relaxed in r²SCAN+rVV10 by our DFT code, with 0.1 eV of Gaussian smearing, from a structure that the learned potential PET-MAD had chosen and relaxed. The free sheet's HSE06 band edges, with spin–orbit shifts from r²SCAN in VASP, are placed by the electrostatic potential at the sheet's innermost atoms. The values are the cells' weighted mean.", "check_against_measurements": {"summary": "Against published spectra of 18 monolayers on clean conductors (such as those of Bruix et al.), hole barriers were 0.20 eV off (root mean square, and 0.64 at worst), and the change from one channel to another 0.13 eV off, while three monolayer transistors' electron barriers (Xing et al. and Liu et al.) were 0.16 to 0.63 eV under the calculated ones. The change from one contact to another is much less sure: in those spectra it was 0.23 eV off, no better than predicting no change (0.20), and in devices, mostly of thicker flakes that were calculated as one sheet, it was 0.34 eV off against 0.42, a gain that rests on one laboratory's series, with only 5 of 14 large calculated changes measured at half their size or more. One more measured contact gave no result, as its relaxation didn't settle. A later comparison, with one spectrum each of MoSSe, WSSe, PtTe₂, phosphorene, arsenene and PbI₂ (such as that of Sakano et al.), was worse: their hole barriers were 0.38 eV off (0.73 for phosphorene), and a change of channel 0.41 eV, against 0.73 for predicting none. Beyond those, only the dichalcogenides of Mo and W, PtSe₂, InSe and GaSe were compared. The other properties, the metallic compounds and most of the other contacts weren't.", "properties": {"electron barrier": {"bar": "missed, with an error of 0.23 eV in a change of contact in spectra, against 0.20 for predicting no change, though it met the bar in devices and, over all the spectra, for a change of channel", "least_change_taken_as_resolved": "0.45 eV"}, "hole barrier": {"bar": "missed, with an error of 0.23 eV in a change of contact in spectra, against 0.20 for predicting no change, though it met the bar in devices and, over all the spectra, for a change of channel", "least_change_taken_as_resolved": "0.45 eV"}}, "failed": {"a barrier's change between two contacts, against spectra": "an error in a change of 0.23 eV, against a bar of 0.40 and 0.20 for predicting no change, though it beat that against devices"}}, "limits": "This is an ideal, clean and static contact to an undoped sheet, unlike a metal that is evaporated straight onto one. The free sheet's edges are moved rigidly, which leaves out the contact's screening of the gap and the mixing of their states. Barriers read from transistors can be far lower. Only pure Fe, Co and Ni have spin, and no charge density wave is looked for, though a contact's free top layer can relax into one. The sheet can shift one thin slab's work function by up to about 0.3 eV.", "definitions": "The electron barrier is the sheet's conduction edge less the Fermi level, and the hole barrier the Fermi level less its valence edge. The spacing is between the two facing planes of atoms. The work of separation parts the two without letting either relax.", "free_sheet": {"structure": "GaSe type", "lattice_A": [3.75, 3.75], "ionisation_energy_eV": 6.312, "electron_affinity_eV": 3.324}, "values": {"electron_barrier_eV": 2.055, "hole_barrier_eV": 0.932, "work_function_of_slab_underside_eV": 5.61, "vacuum_level_change_on_adding_sheet_eV": -0.233, "rigid_work_of_separation_J_per_m2": 0.249, "spacing_between_outer_planes_A": 3.477}, "cells": [{"contact_thickness": "2 layers", "contact_strains": [-0.0029, -0.0029], "area_A2": 194.88, "weight": 1, "values": {"electron_barrier_eV": 2.055, "hole_barrier_eV": 0.932, "work_function_of_slab_underside_eV": 5.61, "vacuum_level_change_on_adding_sheet_eV": -0.233, "rigid_work_of_separation_J_per_m2": 0.249, "spacing_between_outer_planes_A": 3.477}, "largest_force_eV_per_A": 0.069, "structure_from_learned_potential": {"cell_A": [[15.001, 0.0, 0.0], [-7.5, 12.991, 0.0], [0.0, 0.0, 32.093]], "symbols": ["Ga", "Ga", "Se", "Se", "Ga", "Ga", "Se", "Se", "Ga", "Ga", "Se", "Se", "Ga", "Ga", "Se", "Se", "Ga", "Ga", "Se", "Se", "Ga", "Ga", "Se", "Se", "Ga", "Ga", "Se", "Se", "Ga", "Ga", "Se", "Se", "Ga", "Ga", "Se", "Se", "Ga", "Ga", "Se", "Se", "Ga", "Ga", "Se", "Se", "Ga", "Ga", "Se", "Se", "Ga", "Ga", "Se", "Se", "Ga", "Ga", "Se", "Se", "Ga", "Ga", "Se", "Se", "Ga", "Ga", "Se", "Se", "Se", "Se", "Se", "Se", "Se", "Se", "Se", "Se", "Se", "Se", "Se", "Se", "Se", "Se", "Se", "Se", "Se", "Se", "Se", "Ta", "Ta", "Ta", "Ta", "Ta", "Ta", "Ta", "Ta", "Ta", "Ta", "Ta", "Ta", "Ta", "Ta", "Ta", "Ta", "Ta", "Ta", "Ta", "Se", "Se", "Se", "Se", "Se", "Se", "Se", "Se", "Se", "Se", "Se", "Se", "Se", "Se", "Se", "Se", "Se", "Se", "Se", "Se", "Se", "Se", "Se", "Se", "Se", "Se", "Se", "Se", "Se", "Se", "Se", "Se", "Se", "Se", "Se", "Se", "Se", "Se", "Ta", "Ta", "Ta", "Ta", "Ta", "Ta", "Ta", "Ta", "Ta", "Ta", "Ta", "Ta", "Ta", "Ta", "Ta", "Ta", "Ta", "Ta", "Ta", "Se", "Se", "Se", "Se", "Se", "Se", "Se", "Se", "Se", "Se", "Se", "Se", "Se", "Se", "Se", "Se", "Se", "Se", "Se"], "positions_A": [[0.51, 0.233, 23.916], [0.507, 0.232, 21.472], [0.515, 2.399, 25.086], [0.515, 2.392, 20.308], [-1.362, 3.478, 23.914], [-1.359, 3.478, 21.469], [-1.363, 5.646, 25.083], [-1.362, 5.637, 20.305], [-3.237, 6.728, 23.906], [-3.237, 6.729, 21.457], [-3.237, 8.892, 25.082], [-3.227, 8.901, 20.309], [-5.108, 9.978, 23.906], [-5.105, 9.981, 21.462], [-5.109, 12.142, 25.079], [-5.118, 12.15, 20.311], [4.266, 0.234, 23.906], [4.269, 0.235, 21.457], [4.262, 2.396, 25.086], [4.27, 2.4, 20.298], [2.39, 3.476, 23.907], [2.392, 3.472, 21.46], [2.389, 5.645, 25.073], [2.391, 5.652, 20.33], [0.509, 6.73, 23.911], [0.504, 6.732, 21.467], [0.517, 8.894, 25.086], [0.507, 8.894, 20.306], [-1.36, 9.975, 23.918], [-1.359, 9.978, 21.475], [-1.363, 12.143, 25.085], [-1.358, 12.134, 20.304], [8.013, 0.228, 23.91], [8.014, 0.225, 21.466], [8.015, 2.398, 25.077], [8.005, 2.397, 20.325], [6.134, 3.483, 23.916], [6.13, 3.487, 21.472], [6.139, 5.646, 25.093], [6.141, 5.646, 20.302], [4.269, 6.729, 23.913], [4.274, 6.734, 21.468], [4.264, 8.895, 25.084], [4.263, 8.893, 20.296], [2.389, 9.973, 23.907], [2.389, 9.971, 21.459], [2.39, 12.139, 25.08], [2.399, 12.144, 20.314], [11.767, 0.233, 23.914], [11.77, 0.237, 21.47], [11.763, 2.399, 25.086], [11.766, 2.403, 20.309], [9.89, 3.483, 23.908], [9.89, 3.485, 21.461], [9.892, 5.646, 25.085], [9.889, 5.649, 20.298], [8.013, 6.721, 23.914], [8.015, 6.717, 21.471], [8.015, 8.895, 25.073], [8.019, 8.885, 20.325], [6.135, 9.976, 23.906], [6.133, 9.978, 21.459], [6.139, 12.139, 25.088], [6.138, 12.143, 20.304], [-4.409, 11.456, 16.825], [-4.026, 8.041, 16.83], [-1.257, 10.099, 16.843], [1.497, 12.152, 16.818], [-0.856, 6.692, 16.824], [1.904, 8.731, 16.836], [4.665, 10.787, 16.842], [-0.472, 3.268, 16.831], [2.293, 5.31, 16.804], [5.062, 7.359, 16.84], [7.82, 9.423, 16.807], [-0.067, -0.153, 16.838], [2.684, 1.894, 16.843], [5.456, 3.946, 16.842], [8.213, 5.998, 16.84], [5.851, 0.532, 16.836], [8.621, 2.58, 16.812], [11.378, 4.626, 16.84], [11.771, 1.203, 16.828], [-3.222, 9.867, 15.165], [-2.843, 6.446, 15.166], [-0.075, 8.518, 15.164], [2.696, 10.546, 15.167], [0.305, 5.084, 15.156], [3.096, 7.155, 15.163], [5.825, 9.188, 15.166], [0.715, 1.664, 15.168], [3.488, 3.701, 15.166], [6.243, 5.766, 15.169], [9.007, 7.806, 15.162], [-6.388, 11.255, 15.16], [3.873, 0.308, 15.171], [6.623, 2.355, 15.166], [9.407, 4.417, 15.165], [-0.48, 11.917, 15.165], [9.802, 0.981, 15.156], [12.558, 3.039, 15.166], [5.456, 12.606, 15.168], [-4.408, 11.469, 13.508], [-4.019, 8.048, 13.505], [-1.257, 10.102, 13.498], [1.505, 12.148, 13.507], [-0.864, 6.69, 13.504], [1.902, 8.735, 13.502], [4.665, 10.789, 13.504], [-0.468, 3.26, 13.502], [2.3, 5.315, 13.513], [5.064, 7.363, 13.502], [7.82, 9.419, 13.513], [-0.072, -0.151, 13.502], [2.689, 1.894, 13.506], [5.455, 3.95, 13.503], [8.214, 5.997, 13.501], [5.848, 0.53, 13.507], [8.612, 2.584, 13.509], [11.378, 4.63, 13.502], [11.776, 1.212, 13.503], [-2.369, 11.852, 10.326], [-1.974, 8.433, 10.326], [0.79, 10.484, 10.326], [3.553, 12.535, 10.326], [1.184, 7.065, 10.326], [3.948, 9.117, 10.326], [6.711, 11.168, 10.326], [1.579, 3.647, 10.326], [4.342, 5.698, 10.326], [7.106, 7.749, 10.326], [-5.132, 9.8, 10.326], [1.974, 0.228, 10.326], [4.737, 2.279, 10.326], [7.5, 4.33, 10.326], [10.264, 6.382, 10.326], [7.895, 0.912, 10.326], [10.659, 2.963, 10.326], [-1.579, 5.014, 10.326], [13.817, 1.595, 10.326], [-3.158, 10.028, 8.671], [-2.763, 6.61, 8.671], [0.0, 8.661, 8.671], [2.763, 10.712, 8.671], [0.395, 5.242, 8.671], [3.158, 7.293, 8.671], [5.921, 9.345, 8.671], [0.79, 1.823, 8.671], [3.553, 3.875, 8.671], [6.316, 5.926, 8.671], [9.08, 7.977, 8.671], [-6.316, 11.396, 8.671], [3.948, 0.456, 8.671], [6.711, 2.507, 8.671], [9.474, 4.558, 8.671], [-0.395, 12.08, 8.671], [9.869, 1.14, 8.671], [12.632, 3.191, 8.671], [5.527, 12.763, 8.671], [-2.369, 11.852, 7.0], [-1.974, 8.433, 7.0], [0.79, 10.484, 7.0], [3.553, 12.535, 7.0], [1.184, 7.065, 7.0], [3.948, 9.117, 7.0], [6.711, 11.168, 7.0], [1.579, 3.647, 7.0], [4.342, 5.698, 7.0], [7.106, 7.749, 7.0], [-5.132, 9.8, 7.0], [1.974, 0.228, 7.0], [4.737, 2.279, 7.0], [7.5, 4.33, 7.0], [10.264, 6.382, 7.0], [7.895, 0.912, 7.0], [10.659, 2.963, 7.0], [-1.579, 5.014, 7.0], [13.817, 1.595, 7.0]]}, "structure_after_dft": {"cell_A": [[15.001, 0.0, 0.0], [-7.5, 12.991, 0.0], [0.0, 0.0, 32.093]], "symbols": ["Ga", "Ga", "Se", "Se", "Ga", "Ga", "Se", "Se", "Ga", "Ga", "Se", "Se", "Ga", "Ga", "Se", "Se", "Ga", "Ga", "Se", "Se", "Ga", "Ga", "Se", "Se", "Ga", "Ga", "Se", "Se", "Ga", "Ga", "Se", "Se", "Ga", "Ga", "Se", "Se", "Ga", "Ga", "Se", "Se", "Ga", "Ga", "Se", "Se", "Ga", "Ga", "Se", "Se", "Ga", "Ga", "Se", "Se", "Ga", "Ga", "Se", "Se", "Ga", "Ga", "Se", "Se", "Ga", "Ga", "Se", "Se", "Se", "Se", "Se", "Se", "Se", "Se", "Se", "Se", "Se", "Se", "Se", "Se", "Se", "Se", "Se", "Se", "Se", "Se", "Se", "Ta", "Ta", "Ta", "Ta", "Ta", "Ta", "Ta", "Ta", "Ta", "Ta", "Ta", "Ta", "Ta", "Ta", "Ta", "Ta", "Ta", "Ta", "Ta", "Se", "Se", "Se", "Se", "Se", "Se", "Se", "Se", "Se", "Se", "Se", "Se", "Se", "Se", "Se", "Se", "Se", "Se", "Se", "Se", "Se", "Se", "Se", "Se", "Se", "Se", "Se", "Se", "Se", "Se", "Se", "Se", "Se", "Se", "Se", "Se", "Se", "Se", "Ta", "Ta", "Ta", "Ta", "Ta", "Ta", "Ta", "Ta", "Ta", "Ta", "Ta", "Ta", "Ta", "Ta", "Ta", "Ta", "Ta", "Ta", "Ta", "Se", "Se", "Se", "Se", "Se", "Se", "Se", "Se", "Se", "Se", "Se", "Se", "Se", "Se", "Se", "Se", "Se", "Se", "Se"], "positions_A": [[0.508, 0.233, 23.884], [0.506, 0.234, 21.454], [0.516, 2.399, 25.044], [0.516, 2.39, 20.282], [-1.357, 3.478, 23.88], [-1.356, 3.477, 21.448], [-1.364, 5.645, 25.038], [-1.364, 5.636, 20.283], [-3.238, 6.728, 23.874], [-3.238, 6.727, 21.439], [-3.236, 8.891, 25.04], [-3.228, 8.902, 20.293], [-5.109, 9.977, 23.879], [-5.109, 9.978, 21.449], [-5.109, 12.144, 25.034], [-5.122, 12.147, 20.296], [4.268, 0.234, 23.873], [4.268, 0.235, 21.438], [4.264, 2.396, 25.04], [4.27, 2.399, 20.273], [2.391, 3.473, 23.875], [2.392, 3.47, 21.443], [2.39, 5.646, 25.022], [2.389, 5.649, 20.311], [0.507, 6.732, 23.878], [0.503, 6.732, 21.447], [0.516, 8.893, 25.046], [0.503, 8.894, 20.283], [-1.358, 9.978, 23.889], [-1.358, 9.978, 21.459], [-1.364, 12.144, 25.045], [-1.36, 12.132, 20.282], [8.012, 0.227, 23.879], [8.012, 0.225, 21.449], [8.013, 2.398, 25.03], [8.007, 2.394, 20.303], [6.134, 3.486, 23.879], [6.132, 3.487, 21.448], [6.138, 5.646, 25.048], [6.142, 5.647, 20.275], [4.273, 6.733, 23.877], [4.275, 6.734, 21.445], [4.264, 8.895, 25.041], [4.26, 8.894, 20.271], [2.388, 9.97, 23.876], [2.388, 9.969, 21.442], [2.391, 12.138, 25.033], [2.397, 12.141, 20.297], [11.769, 0.235, 23.881], [11.77, 0.235, 21.45], [11.764, 2.4, 25.038], [11.764, 2.404, 20.292], [9.89, 3.485, 23.878], [9.889, 3.486, 21.446], [9.892, 5.646, 25.043], [9.886, 5.648, 20.278], [8.014, 6.72, 23.883], [8.013, 6.718, 21.452], [8.012, 8.893, 25.029], [8.017, 8.884, 20.304], [6.134, 9.978, 23.874], [6.132, 9.977, 21.44], [6.138, 12.138, 25.044], [6.138, 12.143, 20.281], [-4.374, 11.541, 16.791], [-3.964, 8.148, 16.795], [-1.208, 10.18, 16.862], [1.54, 12.248, 16.762], [-0.829, 6.795, 16.81], [1.925, 8.82, 16.83], [4.701, 10.881, 16.853], [-0.428, 3.321, 16.8], [2.324, 5.398, 16.726], [5.113, 7.44, 16.83], [7.873, 9.492, 16.738], [-0.051, -0.06, 16.832], [2.722, 1.973, 16.844], [5.492, 4.047, 16.833], [8.244, 6.059, 16.826], [5.892, 0.598, 16.827], [8.634, 2.674, 16.752], [11.418, 4.716, 16.881], [11.841, 1.304, 16.802], [-3.127, 9.995, 15.144], [-2.822, 6.473, 15.152], [-0.055, 8.621, 15.148], [2.79, 10.586, 15.15], [0.266, 5.167, 15.141], [3.157, 7.322, 15.144], [5.796, 9.29, 15.149], [0.798, 1.711, 15.147], [3.557, 3.729, 15.144], [6.282, 5.856, 15.149], [9.105, 7.816, 15.142], [-6.364, 11.39, 15.14], [3.919, 0.424, 15.151], [6.572, 2.413, 15.144], [9.521, 4.53, 15.146], [-0.458, 11.96, 15.146], [9.886, 1.095, 15.136], [12.566, 3.205, 15.147], [5.483, 12.666, 15.146], [-4.375, 11.551, 13.496], [-3.956, 8.15, 13.496], [-1.206, 10.182, 13.44], [1.547, 12.243, 13.519], [-0.835, 6.793, 13.486], [1.922, 8.825, 13.469], [4.703, 10.88, 13.454], [-0.424, 3.318, 13.493], [2.328, 5.403, 13.541], [5.114, 7.445, 13.473], [7.871, 9.488, 13.537], [-0.056, -0.058, 13.464], [2.728, 1.973, 13.459], [5.493, 4.052, 13.468], [8.245, 6.058, 13.474], [5.89, 0.594, 13.473], [8.628, 2.676, 13.522], [11.418, 4.723, 13.425], [11.846, 1.312, 13.484], [-2.369, 11.852, 10.373], [-1.974, 8.433, 10.373], [0.79, 10.484, 10.373], [3.553, 12.535, 10.373], [1.184, 7.065, 10.373], [3.948, 9.117, 10.373], [6.711, 11.168, 10.373], [1.579, 3.647, 10.373], [4.342, 5.698, 10.373], [7.106, 7.749, 10.373], [-5.132, 9.8, 10.373], [1.974, 0.228, 10.373], [4.737, 2.279, 10.373], [7.5, 4.33, 10.373], [10.264, 6.382, 10.373], [7.895, 0.912, 10.373], [10.659, 2.963, 10.373], [-1.579, 5.014, 10.373], [13.817, 1.595, 10.373], [-3.158, 10.028, 8.715], [-2.763, 6.61, 8.715], [0.0, 8.661, 8.715], [2.763, 10.712, 8.715], [0.395, 5.242, 8.715], [3.158, 7.293, 8.715], [5.921, 9.345, 8.715], [0.79, 1.823, 8.715], [3.553, 3.875, 8.715], [6.316, 5.926, 8.715], [9.08, 7.977, 8.715], [-6.316, 11.396, 8.715], [3.948, 0.456, 8.715], [6.711, 2.507, 8.715], [9.474, 4.558, 8.715], [-0.395, 12.08, 8.715], [9.869, 1.14, 8.715], [12.632, 3.191, 8.715], [5.527, 12.763, 8.715], [-2.369, 11.852, 7.046], [-1.974, 8.433, 7.046], [0.79, 10.484, 7.046], [3.553, 12.535, 7.046], [1.184, 7.065, 7.046], [3.948, 9.117, 7.046], [6.711, 11.168, 7.046], [1.579, 3.647, 7.046], [4.342, 5.698, 7.046], [7.106, 7.749, 7.046], [-5.132, 9.8, 7.046], [1.974, 0.228, 7.046], [4.737, 2.279, 7.046], [7.5, 4.33, 7.046], [10.264, 6.382, 7.046], [7.895, 0.912, 7.046], [10.659, 2.963, 7.046], [-1.579, 5.014, 7.046], [13.817, 1.595, 7.046]]}}], "notes_on_the_results": {"notes": ["the contact's top layer has distorted, by up to 0.11 Å, as in a charge density wave that fits this cell or by the sheet's pull, while the slab's bottom was held flat, so the barriers and the step in the vacuum level include any change that this makes in the contact"]}, "run_times": ["starting structure from the learned potential PET-MAD (178 atoms): 60 s on 16 vCPUs (AMD EPYC).", "r²SCAN+rVV10 relaxation in our DFT code (178 atoms): 5,665 s on 60 vCPUs (AMD EPYC).", "r²SCAN+rVV10 single point in our DFT code (178 atoms): 251 s on 60 vCPUs (AMD EPYC).", "r²SCAN+rVV10 single points on the whole and its two parts in our DFT code (178 atoms): 545 s on 60 vCPUs (AMD EPYC)."]}